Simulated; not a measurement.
{"formula": "YAsO3", "space_group": "P2_1/m", "property": "band gap", "method": {"name": "HSE06, without phonons or spin–orbit coupling, but for the values that name the coupling", "program": "dft", "known_error": "In our tests on 150 semiconductors to which it gave 1 to 4 eV, HSE06 missed the measured gap by 0.3 eV on average, and was up to about 1 eV too narrow in ionic ones."}, "notes": ["HSE06's band edges were sought on its k-mesh, at points where the ground state's bands lie at or near their edges, and where its own levels pointed to a narrower gap. So a place that symmetry doesn't fix is usually taken from those bands, and is only rough.", "Coordinates of k are in the reciprocal axes of the conventional cell."], "caution": "The crystal's structure or ground state is in some doubt; see the notes after the results.", "values": {"band_gap_eV": 3.73, "gap_type": "indirect", "valence_top_at": "near k = (0.5, 0.26, 0)", "conduction_bottom_at": "near k = (0.5, 0.24, −0.5)", "least_direct_gap_eV": 3.88, "least_direct_gap_at": "near k = (0.5, 0.24, −0.5)", "band_gap_with_spin_orbit_eV": 3.73}, "structure": {"cell": {"a": 4.275, "b": 5.182, "c": 5.86, "beta": 104.65}, "sites": [["Y", "2e", 0.1555, 0.25, 0.3032], ["As", "2e", 0.4148, 0.25, 0.861], ["O", "2e", 0.8343, 0.25, 0.8896], ["O", "4f", 0.2989, 0.5003, 0.652]], "relaxed_in": "r²SCAN", "starting_structure": "a guess, made by putting other elements into another crystal's structure, and relaxing or resizing it with learned potentials"}, "ground_state": {"method": "r²SCAN", "program": "dft", "energy_above_hull_meV_per_atom": 88, "band_gap_eV": 3.05, "magnetic_order": "none"}, "notes_on_the_results": {"notes": ["Spin–orbit coupling doesn't change the gap in r²SCAN on this structure, and so is taken not to change HSE06's.", "The remaining notes are on the crystal's structure and ground state.", "Another structure of this formula, one from Alexandria in space group R3m, lies 10 meV per atom below the crystal."]}, "run_times": {"this_property": ["HSE06 single point with band energies (10 atoms, 40 k-points, bands at 6 k-points): 10 s on 16 vCPUs (Intel Xeon).", "r²SCAN+SOC single point with band energies (10 atoms, 72 k-points, with a search for the band edges over many further k-points): 8 s on 16 vCPUs (Intel Xeon).", "Together these used 4.8 vCPU-minutes.", "Of these, the runs added for a study of the band edges with spin–orbit coupling (methods run: r²SCAN+SOC) used 2.1 vCPU-minutes.", "A calculation may also rest on runs that weren't added for it."]}}